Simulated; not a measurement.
{"formula": "C19H12F6O", "space_group": "Pc", "property": "Bader charges", "method": {"name": "r²SCAN+rVV10, with Bader's analysis of the density", "program": "our DFT code", "known_error": "In our tests on over 100 crystals, our DFT code's and VASP's mean charges of an element differed by 0.01 e in the median, and by about 0.3 e at most, in perchlorates, where our DFT code's match a calculation with all the electrons."}, "notes": ["Sites are numbered by element in the order of the structure's list, and are given only where an element's atoms differ by 0.05 e or more.", "A Bader charge is not an oxidation state: in a salt it's usually smaller, and in an alloy it also counts how the atoms share the space.", "Our own script averages the atoms' charges, and gives any maximum of the density on a bond between two like atoms of a non-metal or metalloid to those atoms."], "caution": "The crystal's structure or ground state is in some doubt; see the notes after the results.", "structure": {"cell": {"a": 10.987, "b": 4.62, "c": 14.941, "beta": 101.11}, "sites": [["C", "2a", 0, 0.0069, 0], ["C", "2a", 0.049, 0.1323, 0.5776], ["C", "2a", 0.15, 0.3441, 0.579], ["C", "2a", 0.1924, 0.4955, 0.6661], ["C", "2a", 0.2664, 0.0964, 0.3234], ["C", "2a", 0.2862, 0.3134, 0.1744], ["C", "2a", 0.3077, 0.0861, 0.8965], ["C", "2a", 0.3341, 0.1361, 0.2537], ["C", "2a", 0.4189, 0.2347, 0.9022], ["C", "2a", 0.4481, -0.0121, 0.2619], ["C", "2a", 0.4892, 0.1947, 0.8353], ["C", "2a", 0.528, 0.0268, 0.1921], ["C", "2a", 0.7124, 0.3568, 0.4674], ["C", "2a", 0.7481, 0.4991, 0.0498], ["C", "2a", 0.7698, 0.4232, 0.3949], ["C", "2a", 0.8408, 0.2916, 0.0597], ["C", "2a", 0.8624, 0.3677, 0.9046], ["C", "2a", 0.9012, 0.2211, 0.9881], ["C", "2a", 0.923, 0.3086, 0.8247], ["H", "2a", 0.0175, 0.0957, 0.6412], ["H", "2a", 0.0402, 0.0488, 0.4414], ["H", "2a", 0.1461, 0.4463, 0.7221], ["H", "2a", 0.1789, 0.208, 0.3195], ["H", "2a", 0.2525, 0.1162, 0.9484], ["H", "2a", 0.328, 0.2893, 0.1146], ["H", "2a", 0.4503, 0.3822, 0.9584], ["H", "2a", 0.5765, 0.3067, 0.8399], ["H", "2a", 0.6402, 0.1934, 0.4593], ["H", "2a", 0.7038, 0.549, 0.1066], ["H", "2a", 0.7427, 0.3119, 0.3304], ["H", "2a", 0.8666, 0.1802, 0.1243], ["O", "2a", 0.1948, 0.3926, 0.5111], ["F", "2a", 0.0447, 0.3772, 0.8425], ["F", "2a", 0.478, 0.0876, 0.61], ["F", "2a", 0.5496, 0.3101, 0.1771], ["F", "2a", 0.6409, 0.0963, 0.7175], ["F", "2a", 0.8714, 0.4589, 0.7501], ["F", "2a", 0.9168, 0.0263, 0.7989]], "relaxed_in": "r²SCAN+rVV10", "starting_structure": "a measured one from the Crystallography Open Database"}, "values": {"mean_charges_e": {"C": 0.23, "H": 0.08, "O": -1.18, "F": -0.68}, "charges_of_unlike_sites_e": {"C1": -0.03, "C2": -0.05, "C3": 1.01, "C4": -0.05, "C5": -0.02, "C6": -0.04, "C7": 0.0, "C8": 0.01, "C9": -0.02, "C10": -0.02, "C11": -0.03, "C12": 1.81, "C13": -0.02, "C14": -0.02, "C15": -0.02, "C16": -0.02, "C17": -0.01, "C18": 0.02, "C19": 1.82, "H1": 0.05, "H2": 0.09, "H3": 0.06, "H4": 0.07, "H5": 0.1, "H6": 0.09, "H7": 0.07, "H8": 0.08, "H9": 0.07, "H10": 0.09, "H11": 0.09, "H12": 0.07}, "mean_basin_volumes_Å3": {"C": 9.8, "H": 6.3, "O": 18.0, "F": 14.8}}, "ground_state": {"method": "r²SCAN+rVV10", "program": "our DFT code", "energy_above_hull_meV_per_atom": 256, "magnetic_order": "none"}, "notes_on_the_results": {"notes": ["The remaining notes are on the crystal's structure and ground state.", "Its volume ends 8% smaller than in the measured structure from which it began. The calculation leaves out thermal and zero-point expansion.", "In our tests on crystals of molecules, so narrow a gap in r²SCAN+rVV10 was typically 25 to 40% narrower than HSE06's, which may itself be too narrow."]}, "run_times": {"this_property": ["Our DFT code, r²SCAN+rVV10 single point with Bader charges (76 atoms, 60 k-points): 80 s on 16 vCPUs (Intel Xeon)."]}}